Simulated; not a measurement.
{"formula": "PbI2", "space_group": "P6_3mc", "property": "Bader charges", "method": {"name": "r²SCAN+rVV10, with Bader's analysis of the density", "program": "our DFT code", "known_error": "In our tests on over 100 crystals, our DFT code's and VASP's mean charges of an element differed by 0.01 e in the median, and by about 0.3 e at most, in perchlorates, where our DFT code's match a calculation with all the electrons."}, "notes": ["A Bader charge is not an oxidation state: in a salt it's usually smaller, and in an alloy it also counts how the atoms share the space.", "Our own script averages the atoms' charges, and gives any maximum of the density on a bond between two like atoms of a non-metal or metalloid to those atoms.", "The values leave out spin–orbit coupling.", "The remaining notes are on the crystal's structure and ground state.", "Without spin–orbit coupling, the gap in r²SCAN+rVV10 of a halide of Tl or Pb is typically about 10% too narrow.", "With spin–orbit coupling a gap in r²SCAN+rVV10 is usually too narrow, so it needn't be nearer the real one than the gap without."], "structure": {"cell": {"a": 4.559, "c": 14.138}, "sites": [["Pb", "2b", "1/3", "2/3", 0], ["I", "2a", 0, 0, 0.1331], ["I", "2b", "1/3", "2/3", 0.3669]], "relaxed_in": "r²SCAN+rVV10", "starting_structure": "a measured one from the Crystallography Open Database"}, "values": {"mean_charges_e": {"Pb": 1.0, "I": -0.5}, "mean_basin_volumes_Å3": {"Pb": 26.8, "I": 49.7}}, "ground_state": {"method": "r²SCAN+rVV10", "program": "our DFT code", "energy_above_hull_meV_per_atom": 0, "magnetic_order": "none"}, "run_times": {"this_property": ["Our DFT code, r²SCAN+rVV10 single point with Bader charges (6 atoms, 192 k-points): 21 s on 4 vCPUs (AMD EPYC)."]}}